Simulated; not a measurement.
{"formula": "CoAs3", "space_group": "Im-3", "property": "relaxed structure and ground state", "method": {"name": "r²SCAN+D3", "program": "dft", "in_general": "The crystal is relaxed with density functional theory in a plane-wave PAW code, using r²SCAN+D3, with spin. That is r²SCAN, a meta-GGA functional, with the D3(BJ) correction for dispersion forces. DFT starts from a learned potential's guess (PET-MAD or PET-OMat) where that lies near the starting structure, and from the starting structure too where the guess goes far. A few collinear magnetic orders are tried wherever a moment survives, and the relaxation keeps the starting symmetry unless such an order lowers it. All this is at 0 K, for perfectly ordered crystals, without zero-point energy, spin–orbit coupling or a Hubbard U. D3 adds an attraction between pairs of atoms, whose strength goes by their elements and their numbers of neighbours. It is used with Becke–Johnson damping and without its three-body term. D4 has one, but its pair terms differ too, since they depend on charges and have other fitted numbers. In the binding between layers, chains or molecules, that difference outweighed the triples in about half of 38 crystals that we compared. For some elements the pairs' strength can change abruptly with the number of neighbours, which put steps of up to 75 meV per atom in the energies of their measured crystals as we scaled the cells. Such steps turned up with Cr, Mn, Fe, Co, Ni, Ge, Mo, Tc, Ru, Pd, In, Sn, W, Re, Tl and Pb, though seldom with some of them.", "caveats": ["r²SCAN puts the magnetic metals Cr, Fe and Co too low in energy beside many of their compounds, so one that has been made can seem unstable, most of all where that element is among its competing phases. In our tests, the formation energies of CoSb, Co₂P, Zr₂Co, HfCo₂, FeGe, FeSi and Cr₃Si lay about 0.1 to 0.2 eV per atom above measured ones, but those of Pt's alloys with Cr or Fe (CrPt₃, FePt, FePt₃ and Fe₃Pt) lay about as far below."]}, "notes": ["r²SCAN puts the magnetic metals Cr, Fe and Co too low in energy beside many of their compounds, so one that has been made can seem unstable, most of all where that element is among its competing phases. In our tests, the formation energies of CoSb, Co₂P, Zr₂Co, HfCo₂, FeGe, FeSi and Cr₃Si lay about 0.1 to 0.2 eV per atom above measured ones, but those of Pt's alloys with Cr or Fe (CrPt₃, FePt, FePt₃ and Fe₃Pt) lay about as far below.", "The dispersion term of r²SCAN+D3 can change abruptly with an atom's number of neighbours. As we scaled measured crystals' cells, this put steps of up to 15 meV per atom in the energies of some with Co. We didn't check this crystal or its elements' references for such a step. One could make its cell and energy wrong."], "values": {"volume_Å3_per_atom": 16.96, "density_g_per_cm3": 6.95, "formation_energy_eV_per_atom": -0.317, "band_gap_eV": 0.23, "least_direct_gap_eV": 0.23, "magnetic_order": "none"}, "structure": {"cell": {"a": 8.156}, "sites": [["Co", "8c", 0.25, 0.25, 0.25], ["As", "24g", 0, 0.1508, 0.3416]], "relaxed_in": "r²SCAN+D3", "starting_structure": "a measured one from the Crystallography Open Database", "before_relaxation": {"space_group": "Im-3", "cell": {"a": 8.195}, "sites": [["Co", "8c", 0.25, 0.25, 0.25], ["As", "24g", 0, 0.1503, 0.3431]]}}, "measured": ["Measured at an unlisted temperature: a = 8.195 Å (Mandel and Donohue, Acta Crystallographica B 27, 2288, 1971; COD 2106188). The relaxed volume is 1.4% smaller. In the measured cell, the relaxed fractional coordinates put every atom within 0.02 Å of its measured place."], "notes_on_the_results": {"notes": ["Relaxed CoAs₃: space group Im-3, 16 atoms in the primitive cell, 16.96 Å³ per atom, 6.95 g/cm³", "Neighbours: Co has 6 As at 2.32 Å [CoAs₆ octahedron, angles 85 to 95°]. As has 2 Co at 2.32 Å and 2 As at 2.46 and 2.58 Å.", "Formation energy: −0.317 eV per atom, from ferromagnetic fcc Co (space group Fm-3m; r²SCAN+D3 puts this form 24 meV per atom lower than hcp Co) and grey As (space group R-3m).", "Magnetism: no moments survive from a start with parallel spins.", "Band gap (r²SCAN+D3): 0.23 eV, direct, at Γ."]}, "run_times": {"this_calculation": ["r²SCAN+D3 single point, 4 runs (16 atoms): from 5 s (4×4×4 k-mesh, light settings) to 18 s (32 k-points, spin-polarised) on 4 vCPUs (AMD EPYC), summing to 45 s.", "r²SCAN+D3 relaxation (16 atoms, 4×4×4 k-mesh, 5 steps): 26 s on 4 vCPUs (AMD EPYC).", "r²SCAN+D3 single point with band energies, 3 runs (16 atoms, 5×5×5 k-mesh): from 11 s (bands at 16 k-points) to 17 s (bands at 35 k-points) on 4 vCPUs (AMD EPYC), summing to 41 s.", "s-dftd3, D3 dispersion energies at several volumes (16 atoms): 1 s on 4 vCPUs (Intel Xeon).", "Together these used 7.5 vCPU-minutes."]}}